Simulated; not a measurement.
{"material": "amorphous SiO₂/largely crystalline HfO₂ with an oxide layer of 75% Ti and 25% Y", "family": "dipole layers between amorphous silica and largely crystalline hafnia", "design": {"dopant": "Ti", "codopant": "Y", "share": 25}, "added_cations_1e14_per_cm2": {"Ti": 5.44, "Y": 1.81}, "method": "Learned potentials made this structure. NEP89 quenched the two films, and PET-MAD relaxed them, and then, with every mass set to 25 u, melted the middle of the stack at 5000 K, held it at 3200 K for 4.5 ps, cooled it to 1400 K in 9 ps and then to 100 K, and relaxed it. r²SCAN at 500 eV (PAW, Γ point, dipole correction) then relaxed it for up to 12 steps, towards 0.12 eV/Å. Atoms tagged 0 stayed where the potentials put them, and those tagged 2 moved as one body. The undoped stacks' and crystalline oxides' values were calculated beforehand in the DFT code, with the same PAW files. A threshold shift is the vacuum step of a blank, which is the same stack with a layer of HfO₂, less this stack's.", "check_against_measurements": "This method missed its check: for six elements, differences between mean shifts were 0.32 V off, where 0.25 was allowed and predicting no change gives 0.44. That supports a large change's direction, and not its size. The other quantities are unchecked. Measured with Ti alone, in other stacks: about +0.25 V for 1 nm of its oxide (Maeng et al., Applied Physics Letters 96, 082905, 2010). Measured with Y alone, in other stacks: −0.14 V for 0.1 nm of its oxide, and −0.22 V for 0.7 nm (Zheng et al., IEEE Transactions on Electron Devices, 2022).", "limits": "There is no silicon channel, gate metal or fixed charge, and the layer was put at the interface by hand. The potentials have no explicit long-range electrostatics. PET-MAD's energies favour large dipoles more than r²SCAN's do, so it probably exaggerates differences between layers. The slab's free faces can set its gap. The melt's height is fixed by an assumed volume for each oxide, which the added thickness mostly repeats.", "note": "This is one small glass. Its step scatters from glass to glass by 0.6 to 1.2 V, depending on the layer, so only the mean of many is a prediction. A state's shares are as the DFT code divides it among the atoms, and another division would give other shares.", "zero_of_the_shifts": "The blank only adds HfO₂ to HfO₂, which should shift nothing, yet its vacuum step lies 0.26 ± 0.05 V from that of the stack with no layer, for an unknown cause. So the zero of these shifts is unsure by about that much, and those from the blank were mostly more negative than the measured ones. This layer's mean shift is negative from the blank and positive from the stack with no layer, so the calculation doesn't show which way it moves a threshold.", "threshold_shift_of_all_cells_V": {"mean": -0.105, "standard_error": 0.063, "cells": 127, "mean_from_the_stack_with_no_layer": 0.158}, "r2SCAN": {"vacuum_step_hafnia_less_silica_eV": -1.67, "slab_gap_eV": 3.182, "highest_filled_state_shares": {"O": 0.95, "Si": 0.0, "Hf": 0.05, "Ti": 0.0, "Y": 0.0}, "lowest_empty_state_shares": {"O": 0.25, "Si": 0.01, "Hf": 0.01, "Ti": 0.71, "Y": 0.01}, "threshold_shift_V": 0.654, "largest_force_left_eV_per_angstrom": 0.092, "dopants": {"Ti": {"effective_coordination_number": 4.38, "oxygen_bond_angstrom": 1.876, "share_of_its_oxygens_on_Si": 0.62, "share_of_its_oxygens_on_Hf": 0.25}, "Y": {"effective_coordination_number": 5.14, "oxygen_bond_angstrom": 2.272, "share_of_its_oxygens_on_Si": 0.36, "share_of_its_oxygens_on_Hf": 0.64}}, "Si_O_Si_bridges": 39, "oxygens_on_one_Si": 18, "O_O_bonds": 0}, "structure_from_the_learned_potentials": {"cell_angstrom": [10.5, 10.5, 29.0], "elements": "O Si O O O Si Si Si Si O O Si O O O O Si O O O O O O Si O Si O O O O O Si O O O O Si O O Si O O Si O Si Si O O O Si Si Si Si O Si Si O Si O O O Si Si O O O O O O O O O O Hf O O O Hf Hf Hf O O O Hf O O O O Hf Hf Hf Hf O Hf Hf O O O O O Hf Hf O O O Hf Hf Hf O O O O O O O Hf O O O O O O O Hf O O Hf Hf Hf O O Hf O O O O Hf O O O O O O Hf Ti Ti Ti O O Y O O Ti O O O O Ti O Ti O O O Y O O O", "tags": "10011101111111000001100011010111011110101011100001010001110100000111000122221112212121111111212211222121222122221112111221121212211122112211221211111111111111111111111", "positions_angstrom": [[4.114, 1.306, 12.062], [4.524, 10.298, 5.837], [1.972, 4.996, 6.383], [3.359, 0.027, 9.794], [2.192, 4.833, 10.928], [3.687, 1.13, 15.704], [3.104, 3.962, 6.953], [9.889, 6.225, 12.13], [5.692, 8.349, 10.994], [0.91, 8.7, 10.33], [5.021, 9.354, 12.078], [0.851, 9.55, 11.746], [2.792, 2.488, 10.114], [7.329, 2.537, 9.942], [4.598, 0.019, 7.475], [3.506, 0.895, 5.173], [0.924, 6.164, 6.848], [7.426, 4.479, 6.23], [9.435, 8.549, 8.547], [3.057, 4.633, 13.595], [7.095, 9.37, 13.744], [1.912, 10.171, 6.778], [0.801, 6.593, 8.417], [9.848, 1.529, 6.181], [9.285, 4.741, 12.238], [4.233, 6.894, 15.969], [3.828, 8.836, 5.612], [9.423, 2.199, 11.362], [4.62, 3.964, 6.286], [2.199, 0.457, 15.709], [4.656, 4.258, 10.736], [0.017, 7.644, 9.43], [3.237, 8.404, 8.131], [0.973, 6.073, 12.728], [5.148, 6.833, 11.21], [0.888, 3.378, 12.77], [2.974, 1.092, 10.924], [7.57, 10.186, 7.43], [3.461, 7.412, 14.627], [2.565, 8.672, 6.657], [8.688, 0.269, 9.756], [9.697, 3.078, 6.588], [9.773, 3.217, 12.559], [9.195, 7.308, 13.115], [5.665, 5.314, 11.44], [2.15, 1.126, 6.056], [9.974, 0.565, 7.494], [9.91, 5.659, 6.464], [6.497, 2.114, 6.817], [3.254, 4.038, 9.978], [7.138, 0.727, 6.246], [8.126, 1.396, 10.776], [8.919, 4.444, 6.936], [8.658, 4.427, 8.554], [4.135, 9.626, 8.76], [7.34, 4.074, 9.45], [5.373, 8.904, 9.507], [1.868, 4.657, 12.513], [6.092, 4.233, 8.432], [1.631, 0.464, 11.588], [2.488, 2.455, 6.952], [8.942, 10.105, 8.312], [6.124, 3.7, 6.889], [1.508, 7.546, 6.174], [8.492, 1.073, 5.402], [7.087, 5.102, 10.67], [7.313, 8.309, 11.15], [9.842, 6.711, 10.587], [3.309, 4.565, 8.418], [6.03, 0.002, 5.301], [0.724, 1.404, 5.324], [5.739, 4.946, 13.016], [3.603, 2.736, 22.009], [5.353, 3.853, 22.29], [0.107, 5.263, 21.808], [5.347, 5.224, 23.759], [3.649, 9.066, 18.318], [7.329, 0.435, 19.656], [6.936, 5.507, 19.735], [7.106, 1.27, 23.399], [7.104, 0.013, 21.818], [7.233, 2.14, 18.318], [1.852, 10.473, 23.771], [5.299, 2.73, 18.234], [7.101, 7.987, 22.0], [10.158, 1.527, 16.847], [1.937, 1.196, 19.559], [3.05, 6.555, 17.075], [1.907, 8.037, 18.322], [3.578, 0.133, 19.672], [9.85, 7.101, 16.246], [0.301, 5.27, 19.546], [3.592, 5.264, 21.808], [9.171, 2.84, 17.895], [8.857, 3.851, 22.293], [8.85, 5.226, 23.76], [9.266, 1.551, 19.523], [5.006, 6.531, 19.604], [8.859, 10.474, 23.77], [5.354, 10.474, 23.773], [5.351, 9.104, 22.3], [3.55, 5.117, 19.688], [3.6, 0.012, 21.816], [5.0, 5.508, 15.571], [0.106, 2.736, 22.01], [3.597, 6.515, 23.394], [1.854, 3.854, 22.296], [0.216, 0.161, 19.753], [0.105, 0.014, 21.812], [0.1, 7.988, 22.003], [5.357, 2.416, 23.819], [1.846, 7.667, 23.823], [8.862, 9.61, 20.188], [5.413, 9.376, 20.247], [5.325, 4.002, 20.137], [3.605, 1.267, 23.399], [5.966, 3.384, 15.749], [7.617, 0.98, 15.641], [7.955, 6.487, 16.008], [1.856, 2.416, 23.827], [5.352, 7.664, 23.821], [3.449, 2.718, 15.228], [8.846, 4.513, 19.784], [7.099, 6.517, 23.389], [7.39, 7.187, 18.941], [7.096, 5.262, 21.804], [5.668, 8.212, 18.659], [8.852, 9.104, 22.296], [0.106, 1.265, 23.4], [0.591, 9.644, 17.998], [8.309, 3.783, 16.231], [0.369, 10.328, 16.167], [7.108, 2.737, 22.006], [8.847, 7.666, 23.82], [6.869, 9.807, 18.085], [1.803, 4.088, 20.218], [1.85, 9.104, 22.297], [3.599, 7.987, 22.009], [4.764, 0.302, 14.75], [2.02, 6.512, 19.61], [1.85, 5.224, 23.77], [8.855, 2.417, 23.826], [1.818, 9.164, 20.165], [0.1, 6.518, 23.393], [5.487, 0.428, 12.906], [4.855, 3.785, 14.182], [6.866, 5.043, 16.282], [0.018, 6.862, 18.105], [0.365, 4.114, 17.873], [2.145, 4.363, 16.356], [9.025, 2.665, 13.858], [5.375, 7.883, 16.575], [7.498, 2.478, 14.867], [6.437, 4.68, 17.968], [7.159, 0.666, 11.859], [0.755, 5.923, 15.316], [3.603, 3.981, 18.013], [8.291, 8.894, 12.538], [5.982, 2.392, 13.589], [1.704, 7.408, 14.28], [1.149, 8.321, 15.824], [1.485, 8.691, 13.005], [9.224, 9.033, 15.91], [6.997, 9.446, 15.872], [4.285, 1.249, 17.241], [9.828, 9.865, 12.214], [5.222, 1.35, 19.701]]}, "structure_after_r2SCAN": {"cell_angstrom": [10.5, 10.5, 29.0], "elements": "O Si O O O Si Si Si Si O O Si O O O O Si O O O O O O Si O Si O O O O O Si O O O O Si O O Si O O Si O Si Si O O O Si Si Si Si O Si Si O Si O O O Si Si O O O O O O O O O O Hf O O O Hf Hf Hf O O O Hf O O O O Hf Hf Hf Hf O Hf Hf O O O O O Hf Hf O O O Hf Hf Hf O O O O O O O Hf O O O O O O O Hf O O Hf Hf Hf O O Hf O O O O Hf O O O O O O Hf Ti Ti Ti O O Y O O Ti O O O O Ti O Ti O O O Y O O O", "tags": "10011101111111000001100011010111011110101011100001010001110100000111000122221112212121111111212211222121222122221112111221121212211122112211221211111111111111111111111", "positions_angstrom": [[4.14, 1.345, 12.026], [4.524, 10.298, 5.837], [1.972, 4.996, 6.383], [3.376, 0.032, 9.798], [2.263, 4.903, 10.895], [3.769, 1.235, 15.567], [3.104, 3.962, 6.953], [9.904, 6.275, 12.106], [5.718, 8.378, 10.941], [0.932, 8.754, 10.248], [5.053, 9.401, 12.006], [0.877, 9.626, 11.642], [2.828, 2.524, 10.086], [7.318, 2.557, 9.933], [4.598, 0.019, 7.475], [3.506, 0.895, 5.173], [0.924, 6.164, 6.848], [7.426, 4.479, 6.23], [9.435, 8.549, 8.547], [3.047, 4.807, 13.602], [7.095, 9.415, 13.61], [1.912, 10.171, 6.778], [0.801, 6.593, 8.417], [9.848, 1.529, 6.181], [9.309, 4.787, 12.256], [4.352, 7.054, 15.775], [3.828, 8.836, 5.612], [9.485, 2.287, 11.251], [4.62, 3.964, 6.286], [2.289, 0.58, 15.507], [4.698, 4.274, 10.744], [0.029, 7.666, 9.406], [3.237, 8.404, 8.131], [0.999, 6.168, 12.617], [5.152, 6.871, 11.148], [0.956, 3.46, 12.703], [3.0, 1.134, 10.892], [7.57, 10.186, 7.43], [3.624, 7.59, 14.423], [2.565, 8.672, 6.657], [8.704, 0.285, 9.748], [9.697, 3.078, 6.588], [9.848, 3.259, 12.484], [9.216, 7.355, 13.102], [5.702, 5.37, 11.394], [2.15, 1.126, 6.056], [9.974, 0.565, 7.494], [9.91, 5.659, 6.464], [6.497, 2.114, 6.817], [3.3, 4.065, 9.969], [7.138, 0.727, 6.246], [8.177, 1.448, 10.739], [8.919, 4.444, 6.936], [8.658, 4.427, 8.554], [4.135, 9.626, 8.76], [7.342, 4.089, 9.438], [5.405, 8.92, 9.454], [1.903, 4.768, 12.466], [6.092, 4.233, 8.432], [1.619, 0.56, 11.518], [2.488, 2.455, 6.952], [8.942, 10.105, 8.312], [6.124, 3.7, 6.889], [1.508, 7.546, 6.174], [8.492, 1.073, 5.402], [7.123, 5.148, 10.637], [7.341, 8.322, 11.089], [9.831, 6.769, 10.573], [3.309, 4.565, 8.418], [6.03, 0.002, 5.301], [0.724, 1.404, 5.324], [5.816, 5.053, 12.973], [3.711, 3.013, 21.714], [5.461, 4.129, 21.995], [0.214, 5.54, 21.513], [5.454, 5.5, 23.464], [3.745, 9.292, 18.029], [7.439, 0.706, 19.385], [7.056, 5.768, 19.454], [7.214, 1.546, 23.105], [7.211, 0.29, 21.523], [7.353, 2.383, 18.047], [1.96, 10.75, 23.477], [5.425, 2.987, 17.97], [7.208, 8.264, 21.706], [10.247, 1.73, 16.613], [2.036, 1.46, 19.253], [3.157, 6.75, 16.864], [1.999, 8.287, 18.04], [3.696, 0.419, 19.327], [9.957, 7.28, 16.003], [0.406, 5.526, 19.273], [3.699, 5.54, 21.513], [9.285, 3.078, 17.648], [8.964, 4.128, 21.998], [8.958, 5.503, 23.465], [9.38, 1.826, 19.276], [5.124, 6.776, 19.357], [8.966, 10.751, 23.475], [5.461, 10.751, 23.478], [5.458, 9.381, 22.005], [3.649, 5.378, 19.386], [3.708, 0.289, 21.521], [5.097, 5.649, 15.41], [0.213, 3.013, 21.716], [3.704, 6.791, 23.099], [1.961, 4.131, 22.002], [0.328, 0.421, 19.457], [0.213, 0.291, 21.517], [0.207, 8.265, 21.709], [5.465, 2.693, 23.524], [1.953, 7.944, 23.528], [8.97, 9.875, 19.9], [5.484, 9.65, 19.97], [5.432, 4.26, 19.837], [3.712, 1.544, 23.105], [6.018, 3.475, 15.656], [7.646, 1.075, 15.484], [8.036, 6.711, 15.825], [1.964, 2.693, 23.532], [5.459, 7.941, 23.527], [3.542, 2.802, 15.038], [8.954, 4.749, 19.516], [7.206, 6.794, 23.094], [7.502, 7.453, 18.689], [7.204, 5.539, 21.509], [5.754, 8.45, 18.435], [8.959, 9.381, 22.001], [0.213, 1.542, 23.105], [0.649, 9.868, 17.719], [8.391, 3.962, 15.937], [0.43, 10.536, 15.894], [7.215, 3.014, 21.711], [8.954, 7.943, 23.526], [6.959, 10.048, 17.85], [1.919, 4.349, 19.922], [1.957, 9.381, 22.002], [3.706, 8.264, 21.714], [4.857, 0.398, 14.653], [2.118, 6.769, 19.334], [1.958, 5.501, 23.475], [8.962, 2.694, 23.532], [1.916, 9.435, 19.87], [0.207, 6.795, 23.098], [5.545, 0.469, 12.828], [4.929, 3.86, 14.108], [6.979, 5.237, 16.005], [0.088, 7.098, 17.863], [0.457, 4.356, 17.602], [2.236, 4.52, 16.103], [9.148, 2.606, 13.76], [5.491, 8.041, 16.373], [7.558, 2.561, 14.702], [6.594, 4.923, 17.698], [7.228, 0.733, 11.842], [0.869, 6.099, 15.143], [3.727, 4.211, 17.728], [8.326, 8.932, 12.457], [6.045, 2.496, 13.469], [1.855, 7.533, 14.132], [1.282, 8.489, 15.639], [1.582, 8.777, 12.853], [9.357, 9.2, 15.614], [7.16, 9.501, 15.72], [4.3, 1.417, 17.122], [9.868, 9.91, 12.152], [5.354, 1.623, 19.455]]}, "run_times": ["melt and quench of 2 cells with the learned potential PET-MAD, 64 runs (167 atoms): 3,027 to 7,310 s each on 4 vCPUs (AMD EPYC, Intel Xeon).", "r²SCAN relaxation, 128 runs (167 atoms): 113 to 884 s each on 16 vCPUs (AMD EPYC, Intel Xeon).", "HSE06 single point, 4 runs (167 atoms): 478 to 940 s each on 16 vCPUs (AMD EPYC, Intel Xeon)."]}